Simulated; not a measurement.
{"formula": "Zn2TaN3", "space_group": "Cmc2_1", "property": "point defect", "of": {"defect": "Al on Zn's site"}, "method": {"name": "HSE06 supercell at one k-point, with the atoms held where r²SCAN left them after a search in PBEsol, and corrected for its size", "program": "VASP 6.6.1, with our DFT code for the band gap and the permittivities, and pydefect 0.10.1 for the correction", "known_error": "Twenty donors' levels were 0.13 eV from measured ones on average, but the eight deeper than 0.1 eV were 0.3 off and the worst 1.2."}, "notes": ["Charges from +1 to −1 were calculated, in a supercell of 72 atoms whose images lie 9.8 Å apart. There, at one mean-value k-point, away from Γ, VASP relaxed eight defect structures with PBEsol, and then, with r²SCAN, the best at each charge that the defect held. A relaxation stops, often at its first step in the second functional, once it is predicted to gain under 4 meV more in the first or 8 meV in the second, and that gain is counted. One that runs out of steps may have up to 50 meV left. The size correction (after Kumagai and Oba) uses a static permittivity of 11.3 to 12.6 by axis.", "Only the nearest neighbours are listed, so longer bonds may be left out.", "The remaining notes are on the crystal's structure and ground state.", "The gap in r²SCAN is typically 20 to 30% too narrow, by our tests."], "caution": "Some of these results are doubtful; see the notes after them.", "structure": {"cell": {"a": 9.798, "b": 5.733, "c": 5.376}, "sites": [["Zn", "8b", 0.1721, 0.1616, 0], ["Ta", "4a", 0, 0.3298, 0.4902], ["N", "4a", 0, 0.3462, 0.8588], ["N", "8b", 0.1596, 0.1699, 0.3776]], "relaxed_in": "r²SCAN", "starting_structure": "a calculated one from the Materials Project"}, "values": {"host_band_gap_eV": 3.5, "stable_charges": [1, 0, -1], "transition_levels": [{"charges": "+1/0", "above_valence_band_eV": 3.16, "below_conduction_band_eV": 0.33}, {"charges": "0/-1", "above_valence_band_eV": 3.32, "below_conduction_band_eV": 0.17}]}, "ground_state": {"method": "r²SCAN", "program": "our DFT code", "energy_above_hull_meV_per_atom": 0, "magnetic_order": "none"}, "notes_on_the_results": {"notes": ["VASP then ran HSE06 on four of the defect's structures and on the perfect cell, with the atoms held. Those are the states that were stable in r²SCAN or might become so, and the hybrid hasn't tested any other charge. The valence-band top is the perfect cell's highest level, moved by r²SCAN's step from its k-point to the true top, and the gap of 3.5 eV is HSE06's by our DFT code. These values leave out spin–orbit coupling, which narrows the ground state's gap by 0.04 eV.", "As the Fermi level rises through the gap, the defect's charge goes from +1 to 0, then −1. (+1/0) lies 3.16 eV above the valence-band top and 0.33 eV below the conduction-band bottom. (0/−1) lies 3.32 eV above the valence-band top and 0.17 eV below the conduction-band bottom.", "Counting from the valence-band top, the study from r²SCAN's energies, in the same gap, has (+1/0) at 3.08 eV; (0/−1) unsettled at 3.34 eV. That study's energy at a charge of 0 isn't plain r²SCAN's, whose self-interaction tends to spread a carrier. The trapped electron's energy is taken from its orbital, as calculated in the same structure without that carrier. Not all of that study's levels are settled.", "At a charge of +1, it has 4 N at 1.89 to 1.96 Å, where Zn had 4 N at 2.01 to 2.13 Å. At a charge of 0, with one unpaired electron and 68% of the atoms' spin on two Ta, it has 4 N at 1.90 Å, where Zn had 4 N at 2.01 to 2.13 Å. At a charge of −1, it has 4 N at 1.86 to 1.91 Å, where Zn had 4 N at 2.01 to 2.13 Å.", "With self-interaction taken out, the study in r²SCAN traps an electron 0.41 eV from the conduction-band bottom, at a charge of 0. Methods can differ by half an eV or more on such a carrier, even on one structure.", "At a charge of −1 the extra electrons spread widely from each of the search's usual starting structures that settled in PBEsol, whose conduction band lies too low. So three distorted starting structures were relaxed again at a k-point where that band lies 0.36 eV higher. The lowest structure that kept those electrons localised was relaxed in r²SCAN at the usual k-point, and kept them there too.", "The charge 0 is stable by only 0.08 eV, which is within this method's error, so it may not be stable at all. HSE06 often makes so wide a gap too narrow, by a few tenths of an eV or, in the widest, by over 2 eV, so levels may lie further from one edge or both than is given, and one just inside the true gap may be missed."]}, "run_times": {"this_property": ["Our DFT code, r²SCAN single point (12 atoms, 72 k-points): 10 s on 4 vCPUs (AMD EPYC).", "Our DFT code, HSE06 single point with band energies (12 atoms, 64 k-points, bands at 2 k-points): 38 s on 16 vCPUs (AMD EPYC).", "Our DFT code, r²SCAN single point with band energies (12 atoms, 126 k-points, bands at 4 k-points): 13 s on 4 vCPUs (AMD EPYC).", "Our DFT code, r²SCAN DFPT Γ-point phonons, permittivity and Born charges with their ground state (12 atoms, 90 k-points, further k-points of its own for the field's response): 39 s on 16 vCPUs (Intel Xeon).", "pydefect, finite-size charge corrections, 18 runs: 2 to 3 s each on 4 vCPUs (AMD EPYC), summing to 46 s.", "Its runs, timed or not, include those on the perfect crystal, and the semilocal search for the defect's structures."]}}